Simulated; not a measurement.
{"formula": "Yb3B5O12", "space_group": "Pmna", "property": "refractive index and optical absorption", "method": {"name": "r²SCAN by independent particles, moved to HSE06's gap, without excitons, local fields, phonons or spin–orbit coupling", "program": "dft", "known_error": "We have no test on compounds of ytterbium, and in our tests on 54 other crystals with direct gaps over 1.2 eV, it missed the refractive index measured below the gap by 3% on average."}, "notes": ["Spin–orbit coupling, which is left out, splits a partly filled f shell, and may change the gap and this spectrum markedly.", "The onsets share the error of HSE06's gap. We have no test on such magnets, and in our tests on 44 magnetic insulators of 3d metals HSE06 missed the measured gap by 0.7 eV on average.", "The remaining notes are on the crystal's structure and ground state.", "The measured crystal that matches it was made under high pressure, and may be only metastable at normal pressure.", "r²SCAN binds trivalent Yb too weakly, by about 0.6 eV for each Yb atom beyond its usual error, and divalent YbCl₂ by 0.4, in our tests against measurement. It also puts Yb's filled 4f levels too high, which narrows the gap of a compound of divalent Yb or closes it.", "Beside the open 4f shell of trivalent Ce, Eu or Yb, the gap in r²SCAN usually opens at the 4f levels, and was 4 to 8 times too narrow in our tests on five oxides.", "With spin–orbit coupling a gap in r²SCAN is usually too narrow, so it needn't be nearer the real one than the gap without.", "r²SCAN can choose the wrong magnetic order, or give one to a crystal that really has none."], "caution": "Some of these results are doubtful; see the notes after them.", "structure": {"cell": {"a": 12.74, "b": 4.601, "c": 12.449}, "sites": [["Yb", "4e", 0.1321, 0, 0], ["Yb", "8i", 0.1358, 0.0017, 0.308], ["B", "4f", 0.3379, 0.5, 0], ["B", "4h", 0, 0.4562, 0.3739], ["B", "4h", 0, 0.4619, 0.1504], ["B", "8i", 0.2019, 0.4696, 0.8487], ["O", "4g", 0.25, 0.6555, 0.25], ["O", "4h", 0, 0.2398, 0.0718], ["O", "4h", 0, 0.2415, 0.6392], ["O", "4h", 0, 0.3051, 0.2626], ["O", "8i", 0.0957, 0.3351, 0.4265], ["O", "8i", 0.0948, 0.3437, 0.8546], ["O", "8i", 0.2047, 0.2209, 0.1512], ["O", "8i", 0.2335, 0.3112, 0.5647]], "relaxed_in": "r²SCAN", "starting_structure": "a calculated one from the Materials Project"}, "values": {"refractive_index_at_long_wavelengths": 1.78, "electronic_permittivity": 3.15, "refractive_index_at_589_nm": 1.79, "refractive_index_at_589_nm_by_polarisation": {"along a": 1.82, "along b": 1.8, "along c": 1.76}, "birefringence_at_long_wavelengths": 0.057, "birefringence_at_589_nm": 0.063, "abbe_number": 57, "onset_of_direct_absorption_at_1_per_μm_eV": 4.41, "onset_above_band_gap_eV": 0.02, "onset_of_direct_absorption_at_10_per_μm_eV": 4.75, "direct_absorption_at_589_nm_per_μm": 0, "efficiency_of_an_ideal_solar_cell_0.5_μm_thick_by_direct_absorption_percent": 0.0}, "ground_state": {"method": "r²SCAN", "program": "dft", "energy_above_hull_meV_per_atom": 0, "magnetic_order": "ferromagnetic", "kind_of_order_is_decided_in_this_method": false}, "notes_on_the_results": {"notes": ["The shift to HSE06's gap, of 3.68 eV, is probably set by d or f levels. It would then be false for the other transitions, and this spectrum far from the real one.", "Every transition is moved up by 3.68 eV, which makes the least direct gap 4.41 eV, as in HSE06. That is also its band gap, to within 0.02 eV.", "The transition across r²SCAN's least direct gap, at Γ, is forbidden or nearly so: its Kane energy 2|p|²/m is under 0.01 eV. No transition at that point up to 3.0 eV higher has a mean Kane energy of 1 eV.", "The polarisations' onsets lie close together: their spread, from where one reaches 1 per μm to where all do, is 0.04 eV.", "Up to 11 eV, the mean ε₂, smoothed by 0.1 eV, has peaks of 0.98 at 4.9 eV and 0.97 at 5.5 eV.", "The shift exceeds the gap that it corrects, so the strength of the absorption near the edge is uncertain. Where that absorption is strong, the index is uncertain too, even at long wavelengths. In a magnet one shift for all transitions is crude, and those within an ion's own shell, which colour many such crystals, are missing. r²SCAN misplaces the f levels of Yb, so the transitions from or to them are unreliable.", "The remaining notes are on the crystal's structure and ground state.", "The magnetic order is undecided, since the lowest states are too close to rank with confidence.", "The ground state's band edges weren't searched for again with spin–orbit coupling, so its gap with that may be too wide."]}, "run_times": {"this_property": ["HSE06 single point with band energies, with its SCF unconverged (80 atoms, 6 k-points, bands at 6 k-points, spin-polarised): 4.9 min on 32 vCPUs (AMD EPYC).", "HSE06 single point with band energies (80 atoms, 6 k-points, bands at 6 k-points, spin-polarised): 48 min on 32 vCPUs (Intel Xeon).", "r²SCAN single point with independent-particle optics, 2 runs (80 atoms, 72 k-points, spin-polarised): 8.4 min (1 k-point for the optics, 154 empty bands) and 42 min (243 empty bands, k·p interpolation between the k-points) on 16 vCPUs (AMD EPYC).", "Together these used 41 vCPU-hours."]}}